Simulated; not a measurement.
{"formula": "BaGe2", "space_group": "P-3m1", "property": "relaxed structure and formation energy", "method": {"name": "r²SCAN", "program": "dft", "known_error": "On alloys and other crystals with few anions or none in our tests, it missed measured formation enthalpies by 0.05 eV per atom and volumes by 1.5% on average. Its competing phases and elements may have used any of our builds. Put on one zero, their energies agreed within 0.13 meV per atom in nine of ten, but about one magnetic run in fifty ended in another state."}, "notes": ["A learned potential took the relaxation's first steps, and DFT finished it. No distortion of lower symmetry was looked for, except any that an order of spins or orbitals brings, so the crystal may be unstable against one.", "The hull is built from a list of measured and predicted phases of these elements, in the same method. Most of those were relaxed by a learned potential and then loosely by DFT, which in a few left the potential's cell as it was.", "The states at the Fermi level are averaged over about 0.1 eV.", "The formation energy is relative to bcc Ba and diamond Ge."], "structure": {"cell": {"a": 4.245, "c": 5.369}, "sites": [["Ba", "1a", 0, 0, 0], ["Ge", "2d", "1/3", "2/3", 0.4136]], "relaxed_in": "r²SCAN", "before_relaxation": {"source": "a calculated one from the Alexandria database", "space_group": "P-3m1", "cell": {"a": 4.301, "c": 5.363}, "sites": [["Ba", "1a", 0, 0, 0], ["Ge", "2d", "1/3", "2/3", 0.4135]]}}, "values": {"formation_energy_eV_per_atom": -0.606, "energy_above_hull_meV_per_atom": 26, "cohesive_energy_eV_per_atom": 3.87, "band_gap_eV": 0.0, "states_at_fermi_level_per_eV_per_atom": 0.1, "unenhanced_sommerfeld_coefficient_mJ_per_K2_per_mol_of_atoms": 0.23, "density_g_per_cm3": 5.6, "volume_Å3_per_atom": 27.94, "magnetic_order": "none", "dimensions_of_bonding": 3, "is_polar": false, "nearest_neighbours_Å": {"Ge–Ge": 2.62, "Ba–Ge": 3.31}, "neighbours": {"Ba": "6 Ge at 3.31 Å [octahedron, angles 80 to 100°]", "Ge": "3 Ge at 2.62 Å and 3 Ba at 3.31 Å"}, "lowest_mixture_of_other_formulas": [{"formula": "Ba3Ge5", "space_group": "Cmcm", "share_of_atoms": 0.889, "formation_energy_eV_per_atom": -0.643, "structure_is_from": "the Materials Project"}, {"formula": "Ge", "share_of_atoms": 0.111}], "energy_above_that_mixture_meV_per_atom": -34}, "measured": ["Measured on BaGe2 (orthorhombic, Pnma): band gap 1.0 eV.", "Measured on BaGe2 (orthorhombic BaSi2 type, Pnma): density 5.14 g/cm³.", "Measured on BaGe2 (I41/amd): volume 27.76 Å³/atom (diffraction).", "Measured on BaGe2 (I41/amd): volume 27.93 Å³/atom (diffraction)."], "notes_on_the_results": {"notes": ["The crystal lies 26 meV per atom above another structure of this formula, one from the Materials Project in space group Pnma. That structure has a formation energy of −0.631 eV per atom and 30.6 Å³ per atom, and is listed with 24 atoms in its primitive cell. On its own mesh of k-points, that structure's gap is 0.8 eV in r²SCAN (a full calculation, which looks between those k-points, may find it up to 1 eV narrower, or closed). The Materials Project or the COD lists a sample in that space group.", "The relaxed crystal is itself among the listed phases, one built by analogy with a form of BaSi₂.", "No moments survive from a start with parallel spins.", "It has no gap, as the valence and conduction bands overlap, by at least 0.32 eV."]}, "run_times": {"relaxation_and_ground_state": ["The learned potential PET-MAD, first guess at the structure, which DFT may not use (3 atoms): 13 s on 4 vCPUs (Intel Xeon).", "r²SCAN single point, 3 runs (3 atoms): from 6 s (525 k-points, light settings) to 10 s (525 k-points, spin-polarised, light settings) on 4 vCPUs (Intel Xeon), summing to 24 s.", "r²SCAN relaxation (3 atoms, 525 k-points, 5 steps): 9 s on 4 vCPUs (Intel Xeon).", "r²SCAN relaxation (3 atoms, 3,159 k-points, 6 steps): 10 s on 16 vCPUs (AMD EPYC).", "r²SCAN single point with band energies, 4 runs (3 atoms, 486 k-points): from 5 s (bands at 15 k-points) to 21 s (bands at 886 k-points) on 4 vCPUs (Intel Xeon), summing to 42 s.", "Together these used 8.5 vCPU-minutes."]}}